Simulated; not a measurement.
{"material": "amorphous La₀.₈Ta₀.₂O₁.₇ on GaN", "family": "amorphous insulators on GaN and silicon carbide", "design": {"channel": "GaN", "host": "La", "guest": "Ta", "share": 0.2, "nitrogen": 0}, "what": "one periodic stack of amorphous La₀.₈Ta₀.₂O₁.₇ and GaN(0001), with two interfaces", "formula": "Ga120La29Ta7H18N120O70", "method": "Quenched from the melt with the learned potential PET-MAD, and partly relaxed in r²SCAN with the channel's inner planes held. The barriers use this stack's line-up, HSE06 edges for the channel, and dielectric-dependent PBE0 edges for the vibrating glass. The channel is two mirrored halves, whose backs are capped with hydrogen and face each other across a gap.", "check_against_measurements": {"summary": "Barriers for holes were compared with 18 photoemission values from three groups, mostly of simple oxides on GaN. A change of insulator within one group's values was 0.63 eV off, against 1.03 eV for predicting no change, but among the metal oxides alone it was hardly better than predicting no change. Barriers for electrons failed the same check (1.6 eV off, no better than no change), and oxynitrides, the interface's own dipole and the other properties are unchecked.", "properties": {"barrier for holes": {"bar": "missed, with an error in a change of 0.63 eV, where 0.5 was allowed and predicting no change gives 1.03", "least_change_taken_as_resolved": "0.65 eV"}}, "failed": {"barrier for electrons": "an error in a change of 1.63 eV, against a bar of 0.50 and 1.60 for predicting no change"}}, "known_limit": "Against 12 measured cases on GaN and SiC, ten of this method's conduction edges were within about 0.8 eV, as often high as low. MgO's was about 3 eV too low, and that of an oxide of Al and Ti 1.5 eV too high. So a change in the barrier for electrons between insulators was no better than predicting none.", "caveats": ["By our own rule, a cell is partly crystallised if its cations' strongest Bragg peak is over half a perfect crystal's. Glassy ones have 0.15 to 0.4 of it, and some lie between.", "The hybrid's gaps of these glasses can miss those of real films by about 2 eV either way. Silica's is 9.9 eV against a measured 8.9 (Afanas'ev and Stesmans, 2000), and MgO's barriers on GaN are 2.3 eV for holes and 0.1 for electrons, against a measured 1.2 and 2.8 (Supardan and colleagues, 2019)."], "against_photoemission": "This very pair wasn't compared. In the check's La₂O₃ on GaN, the barrier for holes is 0.97 eV below one group's measured value. This design may miss by another amount.", "quench_ps": 13.8, "partly_crystallised": false, "strongest_bragg_peak_of_the_cations": 0.278, "barriers_ev": {"electrons": 2.031, "holes": 0.299}, "r2scan_gap_at_one_k_point_ev": 2.226, "largest_force_left_ev_angstrom": 0.117, "structure_from_learned_potential": {"lattice_angstrom": [[9.567, 5.524, 0.0], [-9.567, 5.524, 0.0], [0.0, 0.0, 46.388]], "sites_fractional": [["Ga", 0.0068, 0.503, 0.6055], ["Ga", 0.1642, 0.8327, 0.6039], ["Ga", 0.0011, 0.0048, 0.6052], ["Ga", 0.1678, 0.3352, 0.6061], ["Ga", 0.3326, 0.6696, 0.605], ["Ga", 0.3325, 0.1668, 0.6059], ["Ga", 0.5002, 0.5042, 0.6023], ["Ga", 0.6674, 0.832, 0.6033], ["Ga", 0.4958, 0.0007, 0.6054], ["Ga", 0.6668, 0.3345, 0.5962], ["Ga", 0.838, 0.6724, 0.6038], ["Ga", 0.8356, 0.1683, 0.6067], ["N", 0.1667, 0.6672, 0.5901], ["N", 0.3326, 0.0023, 0.5906], ["N", 0.169, 0.1705, 0.5913], ["N", 0.3322, 0.5015, 0.5911], ["N", 0.5005, 0.8352, 0.5915], ["N", 0.4995, 0.3352, 0.5907], ["N", 0.6691, 0.6666, 0.5897], ["N", 0.8322, 0.0022, 0.5913], ["N", 0.6681, 0.167, 0.5915], ["N", 0.8372, 0.5025, 0.5919], ["N", 0.9989, 0.8384, 0.5905], ["N", 0.0002, 0.333, 0.5916], ["Ga", 0.167, 0.6669, 0.5486], ["Ga", 0.3331, 0.0003, 0.5489], ["Ga", 0.1668, 0.1673, 0.5492], ["Ga", 0.3319, 0.5, 0.5488], ["Ga", 0.4995, 0.8331, 0.5491], ["Ga", 0.4973, 0.3328, 0.5477], ["Ga", 0.6673, 0.6671, 0.548], ["Ga", 0.8338, 0.0006, 0.5491], ["Ga", 0.6671, 0.1639, 0.5482], ["Ga", 0.8365, 0.5026, 0.5481], ["Ga", 0.0005, 0.835, 0.5486], ["Ga", 0.0002, 0.3329, 0.5494], ["N", 0.0, 0.5, 0.5351], ["N", 0.1667, 0.8333, 0.5351], ["N", 0.0, 0.0, 0.5351], ["N", 0.1667, 0.3333, 0.5351], ["N", 0.3333, 0.6667, 0.5351], ["N", 0.3333, 0.1667, 0.5351], ["N", 0.5, 0.5, 0.5351], ["N", 0.6667, 0.8333, 0.5351], ["N", 0.5, 0.0, 0.5351], ["N", 0.6667, 0.3333, 0.5351], ["N", 0.8333, 0.6667, 0.5351], ["N", 0.8333, 0.1667, 0.5351], ["Ga", 0.0, 0.5, 0.4929], ["Ga", 0.1667, 0.8333, 0.4929], ["Ga", 0.0, 0.0, 0.4929], ["Ga", 0.1667, 0.3333, 0.4929], ["Ga", 0.3333, 0.6667, 0.4929], ["Ga", 0.3333, 0.1667, 0.4929], ["Ga", 0.5, 0.5, 0.4929], ["Ga", 0.6667, 0.8333, 0.4929], ["Ga", 0.5, 0.0, 0.4929], ["Ga", 0.6667, 0.3333, 0.4929], ["Ga", 0.8333, 0.6667, 0.4929], ["Ga", 0.8333, 0.1667, 0.4929], ["N", 0.1667, 0.6667, 0.4791], ["N", 0.3333, 1.0, 0.4791], ["N", 0.1667, 0.1667, 0.4791], ["N", 0.3333, 0.5, 0.4791], ["N", 0.5, 0.8333, 0.4791], ["N", 0.5, 0.3333, 0.4791], ["N", 0.6667, 0.6667, 0.4791], ["N", 0.8333, 1.0, 0.4791], ["N", 0.6667, 0.1667, 0.4791], ["N", 0.8333, 0.5, 0.4791], ["N", 0.0, 0.8333, 0.4791], ["N", 1.0, 0.3333, 0.4791], ["Ga", 0.1667, 0.6667, 0.4369], ["Ga", 0.3333, 1.0, 0.4369], ["Ga", 0.1667, 0.1667, 0.4369], ["Ga", 0.3333, 0.5, 0.4369], ["Ga", 0.5, 0.8333, 0.4369], ["Ga", 0.5, 0.3333, 0.4369], ["Ga", 0.6667, 0.6667, 0.4369], ["Ga", 0.8333, 1.0, 0.4369], ["Ga", 0.6667, 0.1667, 0.4369], ["Ga", 0.8333, 0.5, 0.4369], ["Ga", 0.0, 0.8333, 0.4369], ["Ga", 1.0, 0.3333, 0.4369], ["N", 0.0, 0.5, 0.4231], ["N", 0.1667, 0.8333, 0.4231], ["N", 0.0, 0.0, 0.4231], ["N", 0.1667, 0.3333, 0.4231], ["N", 0.3333, 0.6667, 0.4231], ["N", 0.3333, 0.1667, 0.4231], ["N", 0.5, 0.5, 0.4231], ["N", 0.6667, 0.8333, 0.4231], ["N", 0.5, 0.0, 0.4231], ["N", 0.6667, 0.3333, 0.4231], ["N", 0.8333, 0.6667, 0.4231], ["N", 0.8333, 0.1667, 0.4231], ["Ga", 0.0, 0.5, 0.3809], ["Ga", 0.1667, 0.8333, 0.3809], ["Ga", 0.0, 0.0, 0.3809], ["Ga", 0.1667, 0.3333, 0.3809], ["Ga", 0.3333, 0.6667, 0.3809], ["Ga", 0.3333, 0.1667, 0.3809], ["Ga", 0.5, 0.5, 0.3809], ["Ga", 0.6667, 0.8333, 0.3809], ["Ga", 0.5, 0.0, 0.3809], ["Ga", 0.6667, 0.3333, 0.3809], ["Ga", 0.8333, 0.6667, 0.3809], ["Ga", 0.8333, 0.1667, 0.3809], ["N", 0.1667, 0.6667, 0.3671], ["N", 0.3333, 1.0, 0.3671], ["N", 0.1667, 0.1667, 0.3671], ["N", 0.3333, 0.5, 0.3671], ["N", 0.5, 0.8333, 0.3671], ["N", 0.5, 0.3333, 0.3671], ["N", 0.6667, 0.6667, 0.3671], ["N", 0.8333, 1.0, 0.3671], ["N", 0.6667, 0.1667, 0.3671], ["N", 0.8333, 0.5, 0.3671], ["N", 0.0, 0.8333, 0.3671], ["N", 1.0, 0.3333, 0.3671], ["H", 0.3333, 1.0, 0.3451], ["H", 0.1667, 0.1667, 0.3451], ["H", 0.3333, 0.5, 0.3451], ["H", 0.5, 0.8333, 0.3451], ["H", 0.6667, 0.6667, 0.3451], ["H", 0.6667, 0.1667, 0.3451], ["H", 0.8333, 0.5, 0.3451], ["H", 0.0, 0.8333, 0.3451], ["H", 1.0, 0.3333, 0.3451], ["Ga", 0.0049, 0.5089, 0.9977], ["Ga", 0.1696, 0.8311, 0.0086], ["Ga", 0.9921, 0.9881, 0.9987], ["Ga", 0.1598, 0.3255, 0.9974], ["Ga", 0.339, 0.6683, 0.9967], ["Ga", 0.3291, 0.1654, 0.9992], ["Ga", 0.5062, 0.4919, 0.9987], ["Ga", 0.6674, 0.8274, 0.0], ["Ga", 0.5004, 0.0034, 0.9989], ["Ga", 0.6762, 0.3316, 0.0009], ["Ga", 0.8343, 0.664, 0.0102], ["Ga", 0.8266, 0.1554, 0.9989], ["N", 0.1735, 0.6658, 0.014], ["N", 0.3332, 0.001, 0.0139], ["N", 0.1595, 0.1596, 0.0129], ["N", 0.3352, 0.4961, 0.0106], ["N", 0.5015, 0.8343, 0.0124], ["N", 0.5024, 0.3259, 0.0136], ["N", 0.6657, 0.6614, 0.015], ["N", 0.8319, 0.9931, 0.0141], ["N", 0.6664, 0.1619, 0.0147], ["N", 0.839, 0.5002, 0.0153], ["N", 0.0025, 0.8302, 0.016], ["N", 0.9957, 0.3334, 0.0113], ["Ga", 0.1677, 0.6638, 0.0567], ["Ga", 0.3363, 0.003, 0.0568], ["Ga", 0.1657, 0.1663, 0.0553], ["Ga", 0.3331, 0.4992, 0.0544], ["Ga", 0.4997, 0.8336, 0.0551], ["Ga", 0.5004, 0.3325, 0.0557], ["Ga", 0.6637, 0.6661, 0.0574], ["Ga", 0.8332, 0.9997, 0.0559], ["Ga", 0.667, 0.1655, 0.0561], ["Ga", 0.8341, 0.4972, 0.0575], ["Ga", 0.001, 0.8357, 0.0585], ["Ga", 0.9993, 0.3326, 0.0546], ["N", 0.0, 0.5, 0.0698], ["N", 0.1667, 0.8333, 0.0698], ["N", 0.0, 0.0, 0.0698], ["N", 0.1667, 0.3333, 0.0698], ["N", 0.3333, 0.6667, 0.0698], ["N", 0.3333, 0.1667, 0.0698], ["N", 0.5, 0.5, 0.0698], ["N", 0.6667, 0.8333, 0.0698], ["N", 0.5, 0.0, 0.0698], ["N", 0.6667, 0.3333, 0.0698], ["N", 0.8333, 0.6667, 0.0698], ["N", 0.8333, 0.1667, 0.0698], ["Ga", 0.0, 0.5, 0.112], ["Ga", 0.1667, 0.8333, 0.112], ["Ga", 0.0, 0.0, 0.112], ["Ga", 0.1667, 0.3333, 0.112], ["Ga", 0.3333, 0.6667, 0.112], ["Ga", 0.3333, 0.1667, 0.112], ["Ga", 0.5, 0.5, 0.112], ["Ga", 0.6667, 0.8333, 0.112], ["Ga", 0.5, 0.0, 0.112], ["Ga", 0.6667, 0.3333, 0.112], ["Ga", 0.8333, 0.6667, 0.112], ["Ga", 0.8333, 0.1667, 0.112], ["N", 0.1667, 0.6667, 0.1258], ["N", 0.3333, 1.0, 0.1258], ["N", 0.1667, 0.1667, 0.1258], ["N", 0.3333, 0.5, 0.1258], ["N", 0.5, 0.8333, 0.1258], ["N", 0.5, 0.3333, 0.1258], ["N", 0.6667, 0.6667, 0.1258], ["N", 0.8333, 1.0, 0.1258], ["N", 0.6667, 0.1667, 0.1258], ["N", 0.8333, 0.5, 0.1258], ["N", 0.0, 0.8333, 0.1258], ["N", 1.0, 0.3333, 0.1258], ["Ga", 0.1667, 0.6667, 0.168], ["Ga", 0.3333, 1.0, 0.168], ["Ga", 0.1667, 0.1667, 0.168], ["Ga", 0.3333, 0.5, 0.168], ["Ga", 0.5, 0.8333, 0.168], ["Ga", 0.5, 0.3333, 0.168], ["Ga", 0.6667, 0.6667, 0.168], ["Ga", 0.8333, 1.0, 0.168], ["Ga", 0.6667, 0.1667, 0.168], ["Ga", 0.8333, 0.5, 0.168], ["Ga", 0.0, 0.8333, 0.168], ["Ga", 1.0, 0.3333, 0.168], ["N", 0.0, 0.5, 0.1818], ["N", 0.1667, 0.8333, 0.1818], ["N", 0.0, 0.0, 0.1818], ["N", 0.1667, 0.3333, 0.1818], ["N", 0.3333, 0.6667, 0.1818], ["N", 0.3333, 0.1667, 0.1818], ["N", 0.5, 0.5, 0.1818], ["N", 0.6667, 0.8333, 0.1818], ["N", 0.5, 0.0, 0.1818], ["N", 0.6667, 0.3333, 0.1818], ["N", 0.8333, 0.6667, 0.1818], ["N", 0.8333, 0.1667, 0.1818], ["Ga", 0.0, 0.5, 0.224], ["Ga", 0.1667, 0.8333, 0.224], ["Ga", 0.0, 0.0, 0.224], ["Ga", 0.1667, 0.3333, 0.224], ["Ga", 0.3333, 0.6667, 0.224], ["Ga", 0.3333, 0.1667, 0.224], ["Ga", 0.5, 0.5, 0.224], ["Ga", 0.6667, 0.8333, 0.224], ["Ga", 0.5, 0.0, 0.224], ["Ga", 0.6667, 0.3333, 0.224], ["Ga", 0.8333, 0.6667, 0.224], ["Ga", 0.8333, 0.1667, 0.224], ["N", 0.1667, 0.6667, 0.2378], ["N", 0.3333, 1.0, 0.2378], ["N", 0.1667, 0.1667, 0.2378], ["N", 0.3333, 0.5, 0.2378], ["N", 0.5, 0.8333, 0.2378], ["N", 0.5, 0.3333, 0.2378], ["N", 0.6667, 0.6667, 0.2378], ["N", 0.8333, 1.0, 0.2378], ["N", 0.6667, 0.1667, 0.2378], ["N", 0.8333, 0.5, 0.2378], ["N", 0.0, 0.8333, 0.2378], ["N", 1.0, 0.3333, 0.2378], ["H", 0.3333, 1.0, 0.2597], ["H", 0.1667, 0.1667, 0.2597], ["H", 0.3333, 0.5, 0.2597], ["H", 0.5, 0.8333, 0.2597], ["H", 0.6667, 0.6667, 0.2597], ["H", 0.6667, 0.1667, 0.2597], ["H", 0.8333, 0.5, 0.2597], ["H", 0.0, 0.8333, 0.2597], ["H", 1.0, 0.3333, 0.2597], ["O", 0.7757, 0.8663, 0.8971], ["O", 0.5567, 0.5727, 0.9053], ["O", 0.4375, 0.1862, 0.7116], ["La", 0.2746, 0.9703, 0.6727], ["O", 0.2664, 0.2894, 0.8964], ["O", 0.6691, 0.1482, 0.7035], ["O", 0.8792, 0.6941, 0.7503], ["O", 0.1423, 0.3087, 0.9576], ["O", 0.8629, 0.0528, 0.6975], ["O", 0.9444, 0.4179, 0.8513], ["Ta", 0.2962, 0.0253, 0.8023], ["La", 0.623, 0.956, 0.6734], ["O", 0.1161, 0.9966, 0.7801], ["O", 0.4156, 0.9126, 0.7056], ["La", 0.379, 0.3491, 0.6792], ["O", 0.1691, 0.3827, 0.8185], ["La", 0.1124, 0.339, 0.8689], ["La", 0.6716, 0.4508, 0.7395], ["O", 0.6687, 0.8061, 0.6428], ["O", 0.9727, 0.4822, 0.7831], ["O", 0.144, 0.8221, 0.6419], ["O", 0.8354, 0.1701, 0.6472], ["La", 0.544, 0.6921, 0.866], ["O", 0.8745, 0.6379, 0.8941], ["Ta", 0.1802, 0.5379, 0.6712], ["La", 0.0792, 0.4536, 0.7412], ["O", 0.8084, 0.1484, 0.7963], ["O", 0.6719, 0.7454, 0.6985], ["O", 0.2508, 0.0252, 0.8423], ["La", 0.9248, 0.333, 0.9369], ["O", 0.3188, 0.1656, 0.9596], ["O", 0.1497, 0.4887, 0.9073], ["La", 0.468, 0.6846, 0.7349], ["O", 0.9657, 0.9208, 0.9617], ["O", 0.0202, 0.3466, 0.69], ["La", 0.8128, 0.1405, 0.7442], ["O", 0.4596, 0.4848, 0.8429], ["O", 0.7657, 0.8537, 0.8356], ["La", 0.8017, 0.7096, 0.7976], ["O", 0.5759, 0.6947, 0.7799], ["La", 0.6033, 0.925, 0.9356], ["O", 0.2737, 0.6441, 0.7594], ["La", 0.4052, 0.4666, 0.796], ["O", 0.0073, 0.0865, 0.8515], ["Ta", 0.8251, 0.0066, 0.8694], ["O", 0.0273, 0.559, 0.9592], ["La", 0.3487, 0.4846, 0.9341], ["O", 0.4295, 0.4273, 0.742], ["O", 0.6403, 0.2248, 0.7571], ["Ta", 0.5041, 0.073, 0.7312], ["O", 0.6636, 0.0056, 0.8578], ["O", 0.3408, 0.2212, 0.7979], ["La", 0.5328, 0.2407, 0.9358], ["O", 0.7772, 0.3612, 0.9032], ["O", 0.8278, 0.6679, 0.6443], ["La", 0.9021, 0.8832, 0.7244], ["O", 0.315, 0.5216, 0.6953], ["O", 0.0737, 0.2431, 0.7543], ["O", 0.3504, 0.0152, 0.7588], ["O", 0.1516, 0.1785, 0.6947], ["La", 0.0343, 0.8364, 0.8651], ["La", 0.7476, 0.6708, 0.934], ["La", 0.1914, 0.7099, 0.9216], ["O", 0.661, 0.375, 0.8504], ["O", 0.8037, 0.1189, 0.9598], ["O", 0.8615, 0.4247, 0.722], ["O", 0.3142, 0.6622, 0.6446], ["O", 0.9015, 0.6294, 0.8357], ["O", 0.19, 0.8205, 0.7996], ["La", 0.8167, 0.3687, 0.677], ["O", 0.4935, 0.0244, 0.9594], ["La", 0.4124, 0.2686, 0.8612], ["O", 0.1753, 0.7381, 0.8662], ["La", 0.2508, 0.1741, 0.7433], ["O", 0.4754, 0.049, 0.8128], ["O", 0.1302, 0.9304, 0.7173], ["La", 0.1416, 0.6074, 0.8209], ["O", 0.3462, 0.6837, 0.9569], ["Ta", 0.8282, 0.476, 0.8703], ["O", 0.1354, 0.9018, 0.9093], ["O", 0.0041, 0.044, 0.6441], ["La", 0.4097, 0.9333, 0.8634], ["La", 0.6032, 0.9094, 0.8015], ["O", 0.659, 0.4783, 0.7884], ["O", 0.0134, 0.4944, 0.6451], ["La", 0.1412, 0.7808, 0.7491], ["Ta", 0.6731, 0.6488, 0.6638], ["O", 0.5101, 0.5213, 0.6426], ["O", 0.1449, 0.6347, 0.6994], ["O", 0.7277, 0.3438, 0.9631], ["O", 0.8407, 0.9527, 0.7644], ["O", 0.1663, 0.3437, 0.6467], ["O", 0.4366, 0.7959, 0.8991], ["O", 0.5401, 0.4833, 0.96], ["O", 0.414, 0.7467, 0.831], ["La", 0.7547, 0.3291, 0.8049], ["La", 0.1217, 0.0842, 0.9313], ["O", 0.4956, 0.0095, 0.6445], ["O", 0.6571, 0.7879, 0.9611], ["O", 0.5803, 0.9517, 0.7497], ["O", 0.3471, 0.1845, 0.645], ["Ta", 0.0091, 0.1746, 0.671], ["La", 0.018, 0.1342, 0.8], ["O", 0.4647, 0.1355, 0.8912], ["O", 0.9084, 0.1634, 0.8951], ["O", 0.6477, 0.4883, 0.6864]]}, "structure_after_r2scan": {"lattice_angstrom": [[9.567, 5.524, 0.0], [-9.567, 5.524, 0.0], [0.0, 0.0, 46.388]], "sites_fractional": [["Ga", 0.0066, 0.5032, 0.6061], ["Ga", 0.1634, 0.8328, 0.6044], ["Ga", 0.0005, 0.0049, 0.6055], ["Ga", 0.1674, 0.3352, 0.6065], ["Ga", 0.3317, 0.6698, 0.6055], ["Ga", 0.3319, 0.1666, 0.6064], ["Ga", 0.4994, 0.5046, 0.6026], ["Ga", 0.6668, 0.8324, 0.6036], ["Ga", 0.4949, 0.0004, 0.6057], ["Ga", 0.6661, 0.3347, 0.5968], ["Ga", 0.8378, 0.6731, 0.6043], ["Ga", 0.8353, 0.1686, 0.6071], ["N", 0.1661, 0.6675, 0.5902], ["N", 0.332, 0.0024, 0.5907], ["N", 0.1687, 0.1707, 0.5914], ["N", 0.3316, 0.502, 0.5912], ["N", 0.4997, 0.8349, 0.5914], ["N", 0.499, 0.3356, 0.5907], ["N", 0.6687, 0.6669, 0.5897], ["N", 0.8319, 0.0025, 0.5913], ["N", 0.6676, 0.1674, 0.5915], ["N", 0.8369, 0.5031, 0.5919], ["N", 0.9983, 0.8387, 0.5905], ["N", 0.0001, 0.3336, 0.5917], ["Ga", 0.167, 0.667, 0.5489], ["Ga", 0.333, 0.0003, 0.5493], ["Ga", 0.1668, 0.1674, 0.5496], ["Ga", 0.3316, 0.5001, 0.5492], ["Ga", 0.4994, 0.8331, 0.5494], ["Ga", 0.4972, 0.3329, 0.5481], ["Ga", 0.6673, 0.6672, 0.5483], ["Ga", 0.8337, 0.0006, 0.5494], ["Ga", 0.6671, 0.164, 0.5486], ["Ga", 0.8365, 0.5027, 0.5485], ["Ga", 0.0004, 0.8351, 0.5489], ["Ga", 0.0003, 0.333, 0.5497], ["N", 0.0, 0.5, 0.5351], ["N", 0.1667, 0.8333, 0.5351], ["N", 0.0, 0.0, 0.5351], ["N", 0.1667, 0.3333, 0.5351], ["N", 0.3333, 0.6667, 0.5351], ["N", 0.3333, 0.1667, 0.5351], ["N", 0.5, 0.5, 0.5351], ["N", 0.6667, 0.8333, 0.5351], ["N", 0.5, 0.0, 0.5351], ["N", 0.6667, 0.3333, 0.5351], ["N", 0.8333, 0.6667, 0.5351], ["N", 0.8333, 0.1667, 0.5351], ["Ga", 0.0, 0.5, 0.4929], ["Ga", 0.1667, 0.8333, 0.4929], ["Ga", 0.0, 0.0, 0.4929], ["Ga", 0.1667, 0.3333, 0.4929], ["Ga", 0.3333, 0.6667, 0.4929], ["Ga", 0.3333, 0.1667, 0.4929], ["Ga", 0.5, 0.5, 0.4929], ["Ga", 0.6667, 0.8333, 0.4929], ["Ga", 0.5, 0.0, 0.4929], ["Ga", 0.6667, 0.3333, 0.4929], ["Ga", 0.8333, 0.6667, 0.4929], ["Ga", 0.8333, 0.1667, 0.4929], ["N", 0.1667, 0.6667, 0.4791], ["N", 0.3333, 1.0, 0.4791], ["N", 0.1667, 0.1667, 0.4791], ["N", 0.3333, 0.5, 0.4791], ["N", 0.5, 0.8333, 0.4791], ["N", 0.5, 0.3333, 0.4791], ["N", 0.6667, 0.6667, 0.4791], ["N", 0.8333, 1.0, 0.4791], ["N", 0.6667, 0.1667, 0.4791], ["N", 0.8333, 0.5, 0.4791], ["N", 0.0, 0.8333, 0.4791], ["N", 1.0, 0.3333, 0.4791], ["Ga", 0.1667, 0.6667, 0.4369], ["Ga", 0.3333, 1.0, 0.4369], ["Ga", 0.1667, 0.1667, 0.4369], ["Ga", 0.3333, 0.5, 0.4369], ["Ga", 0.5, 0.8333, 0.4369], ["Ga", 0.5, 0.3333, 0.4369], ["Ga", 0.6667, 0.6667, 0.4369], ["Ga", 0.8333, 1.0, 0.4369], ["Ga", 0.6667, 0.1667, 0.4369], ["Ga", 0.8333, 0.5, 0.4369], ["Ga", 0.0, 0.8333, 0.4369], ["Ga", 1.0, 0.3333, 0.4369], ["N", 0.0, 0.5, 0.4231], ["N", 0.1667, 0.8333, 0.4231], ["N", 0.0, 0.0, 0.4231], ["N", 0.1667, 0.3333, 0.4231], ["N", 0.3333, 0.6667, 0.4231], ["N", 0.3333, 0.1667, 0.4231], ["N", 0.5, 0.5, 0.4231], ["N", 0.6667, 0.8333, 0.4231], ["N", 0.5, 0.0, 0.4231], ["N", 0.6667, 0.3333, 0.4231], ["N", 0.8333, 0.6667, 0.4231], ["N", 0.8333, 0.1667, 0.4231], ["Ga", 0.0, 0.5, 0.3809], ["Ga", 0.1667, 0.8333, 0.3809], ["Ga", 0.0, 0.0, 0.3809], ["Ga", 0.1667, 0.3333, 0.3809], ["Ga", 0.3333, 0.6667, 0.3809], ["Ga", 0.3333, 0.1667, 0.3809], ["Ga", 0.5, 0.5, 0.3809], ["Ga", 0.6667, 0.8333, 0.3809], ["Ga", 0.5, 0.0, 0.3809], ["Ga", 0.6667, 0.3333, 0.3809], ["Ga", 0.8333, 0.6667, 0.3809], ["Ga", 0.8333, 0.1667, 0.3809], ["N", 0.1667, 0.6667, 0.3671], ["N", 0.3333, 1.0, 0.3671], ["N", 0.1667, 0.1667, 0.3671], ["N", 0.3333, 0.5, 0.3671], ["N", 0.5, 0.8333, 0.3671], ["N", 0.5, 0.3333, 0.3671], ["N", 0.6667, 0.6667, 0.3671], ["N", 0.8333, 1.0, 0.3671], ["N", 0.6667, 0.1667, 0.3671], ["N", 0.8333, 0.5, 0.3671], ["N", 0.0, 0.8333, 0.3671], ["N", 1.0, 0.3333, 0.3671], ["H", 0.3333, 1.0, 0.3451], ["H", 0.1667, 0.1667, 0.3451], ["H", 0.3333, 0.5, 0.3451], ["H", 0.5, 0.8333, 0.3451], ["H", 0.6667, 0.6667, 0.3451], ["H", 0.6667, 0.1667, 0.3451], ["H", 0.8333, 0.5, 0.3451], ["H", 0.0, 0.8333, 0.3451], ["H", 1.0, 0.3333, 0.3451], ["Ga", 0.0042, 0.5095, 0.9978], ["Ga", 0.1686, 0.8316, 0.0073], ["Ga", 0.9925, 0.9906, 0.9989], ["Ga", 0.1592, 0.3266, 0.9975], ["Ga", 0.338, 0.6692, 0.9968], ["Ga", 0.3279, 0.1658, 0.999], ["Ga", 0.5048, 0.4928, 0.9985], ["Ga", 0.6673, 0.8294, 0.9995], ["Ga", 0.5005, 0.0044, 0.9985], ["Ga", 0.6745, 0.3323, 0.0004], ["Ga", 0.8348, 0.6657, 0.009], ["Ga", 0.8264, 0.1573, 0.9989], ["N", 0.1728, 0.6669, 0.0143], ["N", 0.3327, 0.0011, 0.0138], ["N", 0.1595, 0.1612, 0.0133], ["N", 0.3347, 0.497, 0.0112], ["N", 0.5015, 0.8354, 0.0126], ["N", 0.5014, 0.3267, 0.0137], ["N", 0.6659, 0.6629, 0.0147], ["N", 0.8315, 0.9945, 0.0143], ["N", 0.666, 0.1633, 0.0148], ["N", 0.838, 0.5013, 0.0153], ["N", 0.0026, 0.8315, 0.0161], ["N", 0.9954, 0.3344, 0.0118], ["Ga", 0.1677, 0.6645, 0.0564], ["Ga", 0.336, 0.0027, 0.0563], ["Ga", 0.1657, 0.1666, 0.0551], ["Ga", 0.333, 0.4993, 0.0541], ["Ga", 0.4998, 0.8339, 0.0548], ["Ga", 0.5002, 0.3325, 0.0554], ["Ga", 0.6639, 0.6663, 0.0568], ["Ga", 0.8329, 0.9998, 0.0556], ["Ga", 0.6668, 0.1657, 0.0558], ["Ga", 0.8339, 0.4977, 0.057], ["Ga", 0.001, 0.8354, 0.0581], ["Ga", 0.9991, 0.3328, 0.0544], ["N", 0.0, 0.5, 0.0698], ["N", 0.1667, 0.8333, 0.0698], ["N", 0.0, 0.0, 0.0698], ["N", 0.1667, 0.3333, 0.0698], ["N", 0.3333, 0.6667, 0.0698], ["N", 0.3333, 0.1667, 0.0698], ["N", 0.5, 0.5, 0.0698], ["N", 0.6667, 0.8333, 0.0698], ["N", 0.5, 0.0, 0.0698], ["N", 0.6667, 0.3333, 0.0698], ["N", 0.8333, 0.6667, 0.0698], ["N", 0.8333, 0.1667, 0.0698], ["Ga", 0.0, 0.5, 0.112], ["Ga", 0.1667, 0.8333, 0.112], ["Ga", 0.0, 0.0, 0.112], ["Ga", 0.1667, 0.3333, 0.112], ["Ga", 0.3333, 0.6667, 0.112], ["Ga", 0.3333, 0.1667, 0.112], ["Ga", 0.5, 0.5, 0.112], ["Ga", 0.6667, 0.8333, 0.112], ["Ga", 0.5, 0.0, 0.112], ["Ga", 0.6667, 0.3333, 0.112], ["Ga", 0.8333, 0.6667, 0.112], ["Ga", 0.8333, 0.1667, 0.112], ["N", 0.1667, 0.6667, 0.1258], ["N", 0.3333, 1.0, 0.1258], ["N", 0.1667, 0.1667, 0.1258], ["N", 0.3333, 0.5, 0.1258], ["N", 0.5, 0.8333, 0.1258], ["N", 0.5, 0.3333, 0.1258], ["N", 0.6667, 0.6667, 0.1258], ["N", 0.8333, 1.0, 0.1258], ["N", 0.6667, 0.1667, 0.1258], ["N", 0.8333, 0.5, 0.1258], ["N", 0.0, 0.8333, 0.1258], ["N", 1.0, 0.3333, 0.1258], ["Ga", 0.1667, 0.6667, 0.168], ["Ga", 0.3333, 1.0, 0.168], ["Ga", 0.1667, 0.1667, 0.168], ["Ga", 0.3333, 0.5, 0.168], ["Ga", 0.5, 0.8333, 0.168], ["Ga", 0.5, 0.3333, 0.168], ["Ga", 0.6667, 0.6667, 0.168], ["Ga", 0.8333, 1.0, 0.168], ["Ga", 0.6667, 0.1667, 0.168], ["Ga", 0.8333, 0.5, 0.168], ["Ga", 0.0, 0.8333, 0.168], ["Ga", 1.0, 0.3333, 0.168], ["N", 0.0, 0.5, 0.1818], ["N", 0.1667, 0.8333, 0.1818], ["N", 0.0, 0.0, 0.1818], ["N", 0.1667, 0.3333, 0.1818], ["N", 0.3333, 0.6667, 0.1818], ["N", 0.3333, 0.1667, 0.1818], ["N", 0.5, 0.5, 0.1818], ["N", 0.6667, 0.8333, 0.1818], ["N", 0.5, 0.0, 0.1818], ["N", 0.6667, 0.3333, 0.1818], ["N", 0.8333, 0.6667, 0.1818], ["N", 0.8333, 0.1667, 0.1818], ["Ga", 0.0, 0.5, 0.224], ["Ga", 0.1667, 0.8333, 0.224], ["Ga", 0.0, 0.0, 0.224], ["Ga", 0.1667, 0.3333, 0.224], ["Ga", 0.3333, 0.6667, 0.224], ["Ga", 0.3333, 0.1667, 0.224], ["Ga", 0.5, 0.5, 0.224], ["Ga", 0.6667, 0.8333, 0.224], ["Ga", 0.5, 0.0, 0.224], ["Ga", 0.6667, 0.3333, 0.224], ["Ga", 0.8333, 0.6667, 0.224], ["Ga", 0.8333, 0.1667, 0.224], ["N", 0.1667, 0.6667, 0.2378], ["N", 0.3333, 1.0, 0.2378], ["N", 0.1667, 0.1667, 0.2378], ["N", 0.3333, 0.5, 0.2378], ["N", 0.5, 0.8333, 0.2378], ["N", 0.5, 0.3333, 0.2378], ["N", 0.6667, 0.6667, 0.2378], ["N", 0.8333, 1.0, 0.2378], ["N", 0.6667, 0.1667, 0.2378], ["N", 0.8333, 0.5, 0.2378], ["N", 0.0, 0.8333, 0.2378], ["N", 1.0, 0.3333, 0.2378], ["H", 0.3333, 1.0, 0.2597], ["H", 0.1667, 0.1667, 0.2597], ["H", 0.3333, 0.5, 0.2597], ["H", 0.5, 0.8333, 0.2597], ["H", 0.6667, 0.6667, 0.2597], ["H", 0.6667, 0.1667, 0.2597], ["H", 0.8333, 0.5, 0.2597], ["H", 0.0, 0.8333, 0.2597], ["H", 1.0, 0.3333, 0.2597], ["O", 0.7733, 0.8645, 0.8972], ["O", 0.5526, 0.573, 0.905], ["O", 0.4322, 0.1834, 0.7114], ["La", 0.2723, 0.9687, 0.6735], ["O", 0.2637, 0.2913, 0.897], ["O", 0.6658, 0.1486, 0.7036], ["O", 0.8741, 0.6934, 0.7501], ["O", 0.14, 0.3097, 0.9582], ["O", 0.8604, 0.0536, 0.6975], ["O", 0.9409, 0.4181, 0.852], ["Ta", 0.2906, 0.0242, 0.8022], ["La", 0.6216, 0.9562, 0.674], ["O", 0.1083, 0.9899, 0.78], ["O", 0.4133, 0.9101, 0.706], ["La", 0.3786, 0.3493, 0.6797], ["O", 0.1631, 0.3822, 0.8195], ["La", 0.1056, 0.3364, 0.8689], ["La", 0.6674, 0.4516, 0.7397], ["O", 0.6664, 0.8064, 0.6429], ["O", 0.9693, 0.4847, 0.7832], ["O", 0.1402, 0.823, 0.6421], ["O", 0.8339, 0.1704, 0.6472], ["La", 0.5389, 0.6938, 0.8653], ["O", 0.8712, 0.6349, 0.8947], ["Ta", 0.1791, 0.5372, 0.6716], ["La", 0.0763, 0.4516, 0.7421], ["O", 0.8045, 0.1484, 0.7967], ["O", 0.6682, 0.7435, 0.6985], ["O", 0.2454, 0.0243, 0.8423], ["La", 0.9206, 0.3366, 0.9362], ["O", 0.3136, 0.1628, 0.9599], ["O", 0.1432, 0.4874, 0.9079], ["La", 0.4638, 0.6878, 0.7346], ["O", 0.9661, 0.923, 0.9625], ["O", 0.0216, 0.3476, 0.6901], ["La", 0.8097, 0.1406, 0.7445], ["O", 0.4559, 0.487, 0.8422], ["O", 0.7649, 0.8578, 0.8356], ["La", 0.7956, 0.7097, 0.7971], ["O", 0.5719, 0.6955, 0.7796], ["La", 0.6053, 0.9298, 0.9342], ["O", 0.2724, 0.6338, 0.7619], ["La", 0.3945, 0.467, 0.795], ["O", 0.0058, 0.088, 0.8523], ["Ta", 0.821, 0.0049, 0.8695], ["O", 0.0235, 0.5614, 0.9598], ["La", 0.3442, 0.4869, 0.9334], ["O", 0.4248, 0.4253, 0.7414], ["O", 0.6353, 0.2245, 0.7571], ["Ta", 0.5011, 0.0731, 0.7314], ["O", 0.657, 0.0029, 0.8594], ["O", 0.327, 0.2186, 0.798], ["La", 0.5276, 0.2423, 0.935], ["O", 0.7685, 0.3587, 0.9032], ["O", 0.8266, 0.6699, 0.6443], ["La", 0.8989, 0.883, 0.7243], ["O", 0.3175, 0.5235, 0.6948], ["O", 0.0743, 0.2445, 0.7553], ["O", 0.347, 0.0149, 0.7591], ["O", 0.1486, 0.1771, 0.6948], ["La", 0.0282, 0.8344, 0.8648], ["La", 0.7432, 0.6701, 0.9328], ["La", 0.1879, 0.7121, 0.9205], ["O", 0.6542, 0.3698, 0.8502], ["O", 0.8035, 0.1228, 0.9602], ["O", 0.8605, 0.4252, 0.7221], ["O", 0.3118, 0.6626, 0.6447], ["O", 0.8908, 0.6273, 0.8365], ["O", 0.1868, 0.82, 0.8], ["La", 0.8138, 0.3689, 0.6775], ["O", 0.4941, 0.0257, 0.9593], ["La", 0.4053, 0.2693, 0.86], ["O", 0.1712, 0.7379, 0.8668], ["La", 0.2462, 0.1716, 0.7433], ["O", 0.4713, 0.052, 0.8132], ["O", 0.1254, 0.9255, 0.7171], ["La", 0.1398, 0.6056, 0.8206], ["O", 0.3404, 0.6826, 0.9575], ["Ta", 0.8222, 0.4745, 0.8699], ["O", 0.1247, 0.8991, 0.9099], ["O", 0.0019, 0.044, 0.644], ["La", 0.4057, 0.9363, 0.863], ["La", 0.5996, 0.911, 0.8013], ["O", 0.6547, 0.4779, 0.7883], ["O", 0.0122, 0.496, 0.6455], ["La", 0.1343, 0.7781, 0.7495], ["Ta", 0.6709, 0.6484, 0.6638], ["O", 0.508, 0.5211, 0.6426], ["O", 0.1469, 0.6342, 0.7004], ["O", 0.7236, 0.3462, 0.9629], ["O", 0.8371, 0.953, 0.7645], ["O", 0.1651, 0.3441, 0.6468], ["O", 0.4305, 0.795, 0.8999], ["O", 0.5357, 0.4836, 0.9601], ["O", 0.4102, 0.7486, 0.8315], ["La", 0.748, 0.3282, 0.8048], ["La", 0.1173, 0.085, 0.9305], ["O", 0.4937, 0.0077, 0.6445], ["O", 0.6548, 0.7922, 0.9609], ["O", 0.5773, 0.9525, 0.7498], ["O", 0.3472, 0.1839, 0.6453], ["Ta", 0.0073, 0.1747, 0.6711], ["La", 0.0148, 0.1307, 0.8004], ["O", 0.4561, 0.1374, 0.8914], ["O", 0.9016, 0.1596, 0.8962], ["O", 0.6471, 0.4869, 0.6858]]}, "definitions": "The barrier for holes is the channel's valence edge less the insulator's, and that for electrons is the insulator's conduction edge less the channel's. By our own rule, the glass's valence edge passes over one filled level for every 20 anions, which in oxides usually puts it 0.2 to 0.7 eV under the highest, and with nitrogen can put it further. Its conduction edge passes over up to as many empty levels that are spread over fewer than ten atoms.", "run_times": ["r²SCAN and HSE06 on the channel's crystal (4 atoms): 11 s on 16 vCPUs (Intel Xeon).", "melt, quench and vibrations of the glass with PET-MAD, 6 runs (92 atoms): 777 to 932 s each on 4 vCPUs (Intel Xeon).", "r²SCAN relaxation of the glass in the DFT code, 6 runs (92 atoms): 192 to 1,017 s each on 16 vCPUs (AMD EPYC, Intel Xeon).", "levels of the glass in the DFT code, once with HSE06 and twice with dielectric-dependent PBE0, 6 runs (92 atoms): 218 to 322 s each on 16 vCPUs (AMD EPYC).", "melt and quench of the insulator on the channel with PET-MAD, 10 runs (274 atoms): 788 to 3,879 s each on 16 vCPUs (AMD EPYC, Intel Xeon).", "r²SCAN relaxation of the stack in the DFT code, 10 runs (364 atoms): 490 to 1,588 s each on 16 vCPUs (AMD EPYC, Intel Xeon)."]}